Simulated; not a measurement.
{"material": "amorphous SiO₂/largely crystalline HfO₂ with an oxide layer of Sr, at 3.6×10¹⁴ cations/cm²", "family": "thinner and thicker dipole layers between amorphous silica and largely crystalline hafnia", "design": {"dopant": "Sr", "codopant": null, "share": 50, "cations": 4}, "added_cations_1e14_per_cm2": {"Sr": 3.63}, "method": "Learned potentials made this structure. NEP89 quenched the two films, and PET-MAD relaxed them, and then, with every mass set to 25 u, melted the middle of the stack at 5000 K, held it at 3200 K for 4.5 ps, cooled it to 1400 K in 9 ps and then to 100 K, and relaxed it. r²SCAN at 500 eV (PAW, Γ point, dipole correction) then relaxed it for up to 12 steps, towards 0.12 eV/Å. Atoms tagged 0 stayed where the potentials put them, and those tagged 2 moved as one body. The undoped stacks' and crystalline oxides' values were calculated beforehand in the DFT code, with the same PAW files. A threshold shift is the vacuum step of a blank, which is the same stack with a layer of HfO₂, less this stack's. The blank's layer has as many cations as this one. What HSE06 adds to the blank is taken from a blank with eight. No cell was tested for whether bonds still join the silica to the hafnia.", "check_against_measurements": "At this dose the method failed its check. With La, Al and Y, mean shifts from the blank were 0.165 V off, where predicting no shift gives 0.166, though the three came out in the measured order. From the stack with no layer, which wasn't the check's zero, they were 0.05 V off. The measured values were interpolated or scaled from other doses, and the other elements and quantities are unchecked at this one. Measured with Sr alone, in other stacks: the most negative of five caps of unknown dose (Kirsch et al., Applied Physics Letters, 2008), whose shifts were 0.25 to 0.6 V in size (Sivasubramani et al., VLSI Symposium 2007).", "limits": "There is no silicon channel, gate metal or fixed charge, and the layer was put at the interface by hand. The potentials have no explicit long-range electrostatics. PET-MAD's energies favour large dipoles more than r²SCAN's do, so it probably exaggerates differences between layers. The slab's free faces can set its gap. The melt's height is fixed by an assumed volume for each oxide, which the added thickness mostly repeats.", "note": "This is one small glass. Its step scatters from glass to glass by 0.6 to 1.2 V, depending on the layer, so only the mean of many is a prediction. A state's shares are as the DFT code divides it among the atoms, and another division would give other shares.", "zero_of_the_shifts": "The blank only adds HfO₂ to HfO₂, which should shift nothing, yet its vacuum step lies 0.21 ± 0.05 V from that of the stack with no layer, for an unknown cause. So the zero of these shifts is unsure by about that much, and those from the blank were mostly more negative than the measured ones.", "threshold_shift_of_all_cells_V": {"mean": -0.639, "standard_error": 0.076, "cells": 128, "mean_from_the_stack_with_no_layer": -0.425}, "r2SCAN": {"vacuum_step_hafnia_less_silica_eV": -0.922, "slab_gap_eV": 3.645, "highest_filled_state_shares": {"O": 0.94, "Si": 0.01, "Hf": 0.05, "Sr": 0.0}, "lowest_empty_state_shares": {"O": 0.39, "Si": 0.0, "Hf": 0.61, "Sr": 0.0}, "threshold_shift_V": -0.266, "largest_force_left_eV_per_angstrom": 0.092, "dopants": {"Sr": {"effective_coordination_number": 3.95, "oxygen_bond_angstrom": 2.484, "share_of_its_oxygens_on_Si": 0.71, "share_of_its_oxygens_on_Hf": 0.57}}, "Si_O_Si_bridges": 43, "oxygens_on_one_Si": 10, "O_O_bonds": 0}, "structure_from_the_learned_potentials": {"cell_angstrom": [10.5, 10.5, 28.0], "elements": "O O Si O O O O O O O Si O O O Si Si O O Si Si O O Si Si O O Si O Si Si O Si Si Si Si Si O Si Si O Si O Si O O O O O Si O O O O O O Si O O O O O O O Si O O Si O O O O O O Hf Hf Hf O O O Hf O O O O O Hf O O O Hf Hf Hf O O O Hf O O O O O Hf O O O O O O O Hf O O O O Hf O Hf O O Hf Hf O O O Hf O O O O O Hf O Hf Hf Hf Hf O Hf O O O Hf O Hf Sr Sr Sr Sr O O O O", "tags": "10100010110100101111011010000011100011111111101011110000100000100001011122112221211122111112122221211212212122121111121221112222222111121112222111111111", "positions_angstrom": [[8.414, 8.784, 10.22], [10.096, 2.97, 6.24], [1.127, 9.667, 11.341], [10.276, 7.886, 8.363], [8.275, 9.634, 7.719], [0.673, 5.413, 7.481], [5.989, 5.529, 11.113], [6.567, 9.819, 5.574], [1.182, 6.342, 9.91], [0.761, 0.593, 12.031], [7.968, 6.648, 6.588], [5.219, 5.954, 16.53], [10.433, 0.871, 7.784], [6.603, 4.826, 8.58], [4.926, 5.541, 12.326], [10.237, 1.318, 6.229], [8.418, 2.284, 16.462], [9.814, 2.245, 13.424], [9.801, 1.37, 12.096], [1.575, 5.14, 10.958], [8.426, 7.992, 5.733], [1.829, 1.883, 9.295], [6.256, 5.942, 15.23], [3.906, 7.888, 8.138], [2.487, 8.955, 11.812], [9.047, 0.356, 5.605], [1.273, 0.52, 8.615], [5.052, 3.951, 6.759], [8.095, 9.594, 6.106], [8.754, 8.41, 8.671], [8.382, 4.738, 10.596], [3.997, 8.367, 11.317], [3.106, 2.708, 9.883], [2.573, 0.771, 6.075], [4.541, 2.48, 7.21], [5.128, 10.182, 6.24], [6.674, 7.52, 15.09], [7.921, 8.439, 14.56], [8.831, 9.07, 11.773], [7.997, 8.31, 12.91], [6.808, 4.47, 10.187], [4.082, 6.891, 11.975], [3.851, 2.571, 12.787], [2.766, 4.261, 10.146], [0.384, 4.052, 10.98], [2.347, 10.496, 7.511], [5.613, 5.637, 13.792], [4.578, 6.407, 7.99], [9.535, 3.667, 10.25], [9.324, 2.126, 10.746], [4.152, 4.143, 12.48], [6.501, 2.98, 10.594], [7.896, 7.128, 8.158], [5.435, 1.147, 6.922], [3.135, 2.264, 6.414], [9.962, 4.317, 7.202], [8.638, 0.163, 12.08], [4.354, 2.448, 8.816], [2.32, 7.533, 7.9], [6.473, 6.124, 6.231], [8.878, 5.3, 6.478], [1.109, 0.936, 5.394], [4.066, 8.424, 9.675], [0.96, 6.769, 8.375], [9.624, 3.639, 8.648], [4.681, 8.892, 7.125], [5.628, 5.337, 7.382], [1.724, 5.717, 12.402], [3.78, 10.468, 5.316], [10.426, 8.679, 11.894], [3.613, 1.943, 11.226], [1.044, 9.894, 9.745], [5.811, 5.703, 20.674], [7.066, 2.201, 22.255], [8.554, 4.154, 17.168], [5.688, 2.203, 18.5], [8.534, 5.706, 20.86], [5.811, 2.202, 20.673], [5.774, 0.453, 22.63], [3.674, 7.52, 16.87], [5.772, 7.458, 22.63], [7.731, 8.812, 17.664], [7.599, 9.949, 15.094], [0.809, 2.719, 16.537], [0.519, 3.954, 22.622], [9.65, 7.454, 21.148], [2.528, 8.926, 17.826], [10.271, 7.428, 18.976], [7.406, 4.809, 15.481], [3.393, 0.346, 17.229], [8.711, 0.2, 16.798], [7.068, 9.2, 22.255], [6.972, 3.754, 18.297], [3.286, 2.204, 20.869], [5.814, 9.199, 20.672], [9.648, 3.954, 21.147], [0.52, 0.453, 22.622], [7.7, 6.09, 17.92], [8.536, 9.203, 20.861], [4.641, 3.993, 19.074], [4.619, 0.398, 19.086], [4.398, 7.456, 21.16], [9.863, 0.544, 18.848], [8.215, 7.452, 22.678], [2.96, 3.954, 22.682], [4.878, 9.39, 16.854], [5.772, 3.956, 22.63], [1.878, 3.845, 18.918], [8.213, 3.954, 22.674], [1.81, 9.203, 22.255], [10.108, 5.576, 16.926], [0.518, 7.454, 22.622], [9.234, 7.684, 15.142], [10.097, 0.466, 15.401], [5.839, 5.534, 18.537], [1.911, 0.742, 18.535], [0.712, 2.36, 18.503], [0.562, 5.698, 20.666], [10.182, 9.143, 17.061], [1.812, 5.702, 22.254], [7.067, 5.704, 22.255], [2.347, 6.266, 17.552], [2.502, 0.403, 15.478], [7.018, 0.678, 18.145], [9.649, 0.455, 21.149], [3.283, 9.206, 20.869], [2.959, 0.454, 22.684], [3.284, 5.705, 20.868], [0.558, 2.202, 20.667], [8.215, 0.452, 22.677], [4.4, 0.455, 21.161], [9.746, 3.883, 18.912], [9.115, 7.39, 17.212], [0.789, 9.444, 18.615], [6.037, 9.389, 18.517], [4.4, 3.956, 21.158], [2.499, 2.409, 13.619], [1.021, 1.689, 14.878], [3.22, 7.87, 15.05], [0.56, 9.199, 20.667], [8.532, 2.203, 20.861], [1.812, 2.203, 22.254], [2.958, 7.454, 22.683], [0.894, 5.49, 18.549], [4.625, 9.848, 14.289], [7.388, 2.525, 14.228], [5.901, 0.835, 10.758], [1.164, 7.281, 13.944], [5.157, 1.74, 13.302], [4.984, 7.446, 18.856], [5.057, 9.371, 11.936], [4.6, 1.909, 16.914]]}, "structure_after_r2SCAN": {"cell_angstrom": [10.5, 10.5, 28.0], "elements": "O O Si O O O O O O O Si O O O Si Si O O Si Si O O Si Si O O Si O Si Si O Si Si Si Si Si O Si Si O Si O Si O O O O O Si O O O O O O Si O O O O O O O Si O O Si O O O O O O Hf Hf Hf O O O Hf O O O O O Hf O O O Hf Hf Hf O O O Hf O O O O O Hf O O O O O O O Hf O O O O Hf O Hf O O Hf Hf O O O Hf O O O O O Hf O Hf Hf Hf Hf O Hf O O O Hf O Hf Sr Sr Sr Sr O O O O", "tags": "10100010110100101111011010000011100011111111101011110000100000100001011122112221211122111112122221211212212122121111121221112222222111121112222111111111", "positions_angstrom": [[8.435, 8.833, 10.192], [10.096, 2.97, 6.24], [1.184, 9.693, 11.339], [10.276, 7.886, 8.363], [8.275, 9.634, 7.719], [0.673, 5.413, 7.481], [6.042, 5.673, 11.013], [6.567, 9.819, 5.574], [1.167, 6.356, 9.909], [0.836, 0.641, 12.005], [7.968, 6.648, 6.588], [5.47, 5.932, 16.373], [10.433, 0.871, 7.784], [6.603, 4.826, 8.58], [5.029, 5.622, 12.264], [10.237, 1.318, 6.229], [8.49, 2.281, 16.134], [9.886, 2.372, 13.322], [9.87, 1.409, 12.06], [1.606, 5.164, 10.938], [8.426, 7.992, 5.733], [1.82, 1.895, 9.276], [6.496, 5.951, 15.084], [3.906, 7.888, 8.138], [2.564, 9.015, 11.793], [9.047, 0.356, 5.605], [1.273, 0.52, 8.615], [5.052, 3.951, 6.759], [8.095, 9.594, 6.106], [8.754, 8.41, 8.671], [8.428, 4.783, 10.578], [4.065, 8.44, 11.299], [3.087, 2.732, 9.854], [2.573, 0.771, 6.075], [4.541, 2.48, 7.21], [5.128, 10.182, 6.24], [6.813, 7.54, 14.944], [8.055, 8.453, 14.417], [8.904, 9.104, 11.722], [8.018, 8.308, 12.781], [6.848, 4.539, 10.183], [4.205, 7.004, 12.032], [3.898, 2.685, 12.71], [2.759, 4.289, 10.074], [0.412, 4.077, 10.987], [2.347, 10.496, 7.511], [5.831, 5.543, 13.678], [4.578, 6.407, 7.99], [9.568, 3.691, 10.247], [9.353, 2.143, 10.708], [4.229, 4.24, 12.355], [6.528, 3.081, 10.694], [7.896, 7.128, 8.158], [5.435, 1.147, 6.922], [3.135, 2.264, 6.414], [9.962, 4.317, 7.202], [8.734, 0.19, 12.059], [4.354, 2.448, 8.816], [2.32, 7.533, 7.9], [6.473, 6.124, 6.231], [8.878, 5.3, 6.478], [1.109, 0.936, 5.394], [4.081, 8.429, 9.66], [0.96, 6.769, 8.375], [9.624, 3.639, 8.648], [4.681, 8.892, 7.125], [5.628, 5.337, 7.382], [1.838, 5.75, 12.365], [3.78, 10.468, 5.316], [10.488, 8.701, 11.859], [3.62, 1.993, 11.193], [1.073, 9.894, 9.74], [6.158, 5.782, 20.439], [7.413, 2.28, 22.02], [8.944, 4.117, 16.875], [6.05, 2.271, 18.243], [8.882, 5.785, 20.625], [6.159, 2.281, 20.438], [6.121, 0.532, 22.395], [3.997, 7.605, 16.687], [6.12, 7.537, 22.394], [7.991, 8.846, 17.406], [7.748, 9.969, 14.914], [0.602, 2.864, 16.369], [0.866, 4.033, 22.387], [9.998, 7.533, 20.913], [2.834, 9.024, 17.608], [10.587, 7.505, 18.745], [7.716, 4.894, 15.292], [3.694, 0.444, 17.026], [8.921, 0.251, 16.504], [7.415, 9.279, 22.02], [7.341, 3.803, 18.032], [3.634, 2.284, 20.634], [6.162, 9.278, 20.437], [9.996, 4.033, 20.912], [0.867, 0.532, 22.387], [8.048, 6.118, 17.7], [8.883, 9.282, 20.626], [5.004, 4.046, 18.842], [4.928, 0.491, 18.853], [4.746, 7.536, 20.925], [10.181, 0.619, 18.656], [8.563, 7.531, 22.443], [3.308, 4.033, 22.447], [5.171, 9.477, 16.644], [6.12, 4.035, 22.395], [2.197, 3.906, 18.558], [8.561, 4.033, 22.439], [2.158, 9.282, 22.02], [10.441, 5.658, 16.648], [0.866, 7.533, 22.387], [9.395, 7.731, 14.951], [10.295, 0.434, 15.076], [6.213, 5.578, 18.327], [2.207, 0.844, 18.297], [0.982, 2.421, 18.314], [0.909, 5.777, 20.431], [10.458, 9.217, 16.828], [2.16, 5.781, 22.019], [7.415, 5.783, 22.02], [2.593, 6.388, 17.261], [2.652, 0.635, 15.37], [7.352, 0.709, 17.983], [9.996, 0.534, 20.914], [3.631, 9.285, 20.634], [3.307, 0.534, 22.449], [3.632, 5.784, 20.633], [0.906, 2.281, 20.432], [8.562, 0.532, 22.442], [4.747, 0.534, 20.926], [10.053, 3.979, 18.705], [9.404, 7.443, 17.015], [1.075, 9.525, 18.369], [6.334, 9.456, 18.299], [4.748, 4.035, 20.923], [2.526, 2.626, 13.519], [1.096, 1.818, 14.736], [3.531, 7.98, 14.88], [0.908, 9.278, 20.432], [8.879, 2.282, 20.626], [2.16, 2.282, 22.019], [3.306, 7.533, 22.448], [1.199, 5.559, 18.292], [4.898, 9.978, 14.152], [7.385, 2.769, 13.974], [5.902, 0.93, 10.609], [1.389, 7.23, 14.038], [5.187, 1.842, 13.223], [5.308, 7.508, 18.63], [5.14, 9.487, 11.808], [4.971, 1.951, 16.65]]}, "run_times": ["melt and quench of 2 cells with the learned potential PET-MAD, 64 runs (152 atoms): 2,214 to 6,472 s each on 4 vCPUs (AMD EPYC, Intel Xeon).", "r²SCAN relaxation, 128 runs (152 atoms): 79 to 532 s each on 16 vCPUs (AMD EPYC, Intel Xeon).", "HSE06 single point, 4 runs (152 atoms): 392 to 471 s each on 16 vCPUs (AMD EPYC)."]}